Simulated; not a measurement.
{"formula": "Ba3PaPu2O9", "space_group": "C2/m", "property": "effective masses", "method": {"name": "r²SCAN without spin–orbit coupling or phonons, as the bare bands' conductivity masses, averaged over each edge's carriers at 300 K", "program": "The DFT code and BoltzTraP2 26.3.1"}, "notes": ["A carrier's mass is the harmonic mean over directions.", "The distance to the next band is the least at one k-point, among the states within 0.1 eV of the edge.", "The moments are held in their order, which a real crystal may have lost at 300 K. Another order, even of nearly the same energy, can halve or double a heavy mass.", "Values are capped at 50 mₑ. A heavier mass is only rough, and the interpolation's noise can make it far too light.", "In reality an actinide's 5f bands are much changed by spin–orbit coupling and by correlation, which are left out, so the figures for any edge that is made of them are only a rough guide.", "The remaining notes are on the crystal's structure and ground state.", "Few compounds of Pa have been made, so a missing competing phase is likelier than usual.", "A partly filled 5f shell has several states in r²SCAN, and a calculation can end in one that is up to 0.1 eV per atom above the lowest, with another gap and another ranking of the magnetic orders. An order of the 5f electrons can distort a crystal far more here than it really does: in our tests it strained a cubic one by 3.5%.", "r²SCAN puts the filled 5f levels of plutonium too high and the empty ones too low, so the real gap may be much wider than r²SCAN's, as it was by 1.5 to 2 eV in our tests of three dioxides.", "r²SCAN can choose the wrong magnetic order, or give one to a crystal that really has none."], "caution": "Some of these results are doubtful; see the notes after them.", "values": {"electron_mass_mₑ": 30, "electron_masses_by_direction_mₑ": {"at 20° from [101]": 13, "along b": 47, "along [10−1]": "over 50"}, "electron_density_of_states_mass_mₑ": 18, "effective_density_of_conduction_states_at_300_K_per_cm3": 2e+21, "distance_to_the_next_conduction_band_of_its_spin_eV": 0.15, "hole_mass_mₑ": "over 50", "hole_masses_by_direction_mₑ": {"along b": 47, "at 20° from [101]": 47, "along [10−1]": "over 50"}, "hole_density_of_states_mass_mₑ": 20, "effective_density_of_valence_states_at_300_K_per_cm3": 2.2e+21, "distance_to_the_next_valence_band_of_its_spin_eV": 0.75}, "structure": {"cell": {"a": 10.842, "b": 6.223, "c": 7.707, "beta": 90.76}, "sites": [["Ba", "2a", 0, 0, 0], ["Ba", "4i", 0.3364, 0, 0.3089], ["Pa", "2c", 0, 0, 0.5], ["Pu", "4i", 0.3373, 0, 0.8276], ["O", "2b", 0, 0.5, 0], ["O", "4e", 0.25, 0.25, 0], ["O", "4i", 0.1905, 0, 0.6055], ["O", "8j", 0.0463, 0.2441, 0.3119]], "relaxed_in": "r²SCAN", "starting_structure": "a calculated one from the Alexandria database"}, "ground_state": {"method": "r²SCAN", "program": "dft", "energy_above_hull_meV_per_atom": 27, "magnetic_order": "antiferromagnetic"}, "notes_on_the_results": {"notes": ["Electrons: 13.0 mₑ at 20° from [101], 46.6 along b and 4100 along [10−1], with a harmonic mean of 30.4. Their density-of-states mass, with all bands and valleys, is 18.4 mₑ. At the edge's own wavevector, the next band of its spin lies 0.33 eV higher. Among the states within 0.1 eV of the edge, that vertical distance falls to about 0.15 eV.", "Holes: 47.1 mₑ along b, 47.3 at 20° from [101] and 1200 along [10−1], with a harmonic mean of 69. Their density-of-states mass, with all bands and valleys, is 19.5 mₑ. At the edge's own wavevector, the next band of its spin lies 0.85 eV lower. Among the states within 0.1 eV of the edge, that vertical distance falls to about 0.75 eV.", "The gap of these bands, 0.32 eV, is well under HSE06's, 0.92, so their edges may be other states than the real ones, or have other shapes.", "The magnetic cell is twice as large as the crystal's primitive cell. That folds the bands, so the next band can be the same one, brought from another wavevector.", "The remaining notes are on the crystal's structure and ground state.", "The crystal's relaxation began in space group P-3m1 with 15 atoms in the primitive cell, and didn't keep that symmetry.", "The ground state's moments on plutonium are the spins alone, without the orbital moments that spin–orbit coupling brings. The real moments on plutonium, and their order, may be quite different, or they may vanish."], "on_the_method": {"known_error": "We have no test on magnets or on bands as narrow as its electrons' and holes', whose masses depend strongly on the functional, and whose real carriers often hop as small polarons."}}, "run_times": {"this_property": ["r²SCAN single point with band energies, 5 runs (30 atoms, 72 k-points, spin-polarised): from 2.1 min (bands at 36 k-points) to 12 min (bands at 320 k-points) on 16 vCPUs (Intel Xeon), summing to 30 min.", "BoltzTraP2, band interpolation and Boltzmann transport (30 atoms, 8 bands, 135 irreducible k-points): 3 s on 4 vCPUs (AMD EPYC).", "Together these used 8.1 vCPU-hours."]}}